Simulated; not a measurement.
{"formula": "W3MoSe4S4", "space_group": "P-6m2", "property": "quasiparticle band gap", "method": {"name": "G₀W₀ from r²SCAN, without phonons or spin–orbit coupling, but for the values that name the coupling", "program": "dft", "known_error": "In our tests on nine chalcogenides, nitrides and silicides of early transition metals, G₀W₀ from r²SCAN missed the measured gap by 0.15 eV on average, and was usually too wide."}, "notes": ["For the gap with spin–orbit coupling, each band edge is moved as the coupling moves it in r²SCAN.", "The DFT code gives the quasiparticle levels, and our own scripts extrapolate them in plane waves and k-points and interpolate them onto a denser mesh of k-points."], "structure": {"cell": {"a": 3.232, "c": 25.639}, "sites": [["W", "1a", 0, 0, 0], ["W", "2h", "1/3", "2/3", 0.2501], ["Mo", "1b", 0, 0, 0.5], ["Se", "2h", "1/3", "2/3", 0.0659], ["Se", "2h", "1/3", "2/3", 0.4344], ["S", "2g", 0, 0, 0.19], ["S", "2g", 0, 0, 0.3103]], "relaxed_in": "r²SCAN+rVV10", "starting_structure": "a calculated one from the Alexandria database"}, "values": {"band_gap_eV": 1.22, "gap_type": "indirect", "valence_top_at": "Γ", "conduction_bottom_at": "K", "least_direct_gap_eV": 1.34, "least_direct_gap_at": "K", "numerical_error_eV": 0.07, "quasiparticle_weight_at_valence_top": 0.76, "quasiparticle_weight_at_conduction_bottom": 0.76, "gap_between_the_same_states_in_r²SCAN_eV": 0.87, "gap_between_the_same_states_with_bare_exchange_eV": 5.5, "band_gap_with_spin_orbit_eV": 1.09, "gap_type_with_spin_orbit": "direct", "valence_top_with_spin_orbit_at": "K", "least_direct_gap_with_spin_orbit_eV": 1.09}, "ground_state": {"method": "r²SCAN+rVV10", "program": "dft", "energy_above_hull_meV_per_atom": 14, "band_gap_eV": 0.87, "band_gap_with_spin_orbit_eV": 0.74, "magnetic_order": "none"}, "notes_on_the_results": {"notes": ["G₀W₀ starts from r²SCAN without rVV10, whose gap on this structure is 0.87 eV.", "On 49 k-points, with the screening and the empty bands cut off at 100 eV, G₀W₀'s gap is an unconverged 1.26 eV. Extrapolating the mesh, from 27 and 49 points, changes that by +0.01 eV. Extrapolating the basis, by runs with harder PAW files and cutoffs of up to 260 eV on a coarser mesh, and by a remainder that is fitted to higher cutoffs in small cells, changes it by −0.05 eV. An edge lies between the mesh's points, where the correction is interpolated. The numerical error is about ±0.07 eV, mostly from the basis.", "The remaining notes are on the crystal's structure and ground state.", "The crystal's relaxation began in space group P3m1 with 12 atoms in the primitive cell, and ended within 0.03 Å of the higher symmetry of space group P-6m2."]}, "run_times": {"this_property": ["G₀W₀@r²SCAN quasiparticle energies with their ground state, 4 runs (12 atoms): from 34 s (9 k-points, 599 bands, 100 eV screening cutoff) to 2.8 min (9 k-points, 1,209 bands, 165 eV screening cutoff) on 4 vCPUs (Intel Xeon), summing to 6.0 min.", "G₀W₀@r²SCAN quasiparticle energies with their ground state, 2 runs (12 atoms): 42 s (49 k-points, 599 bands, 100 eV screening cutoff) and 2.5 min (9 k-points, 2,301 bands, 260 eV screening cutoff) on 16 vCPUs (Intel Xeon).", "r²SCAN+rVV10 single point with band energies, 2 runs (12 atoms, 200 k-points): 15 s (bands at 11 k-points) and 20 s (bands at 1 k-point) on 4 vCPUs (Intel Xeon).", "r²SCAN single point, 2 runs (12 atoms): 10 s (49 k-points) and 26 s (288 k-points) on 4 vCPUs (AMD EPYC).", "r²SCAN single point with band energies (12 atoms, 200 k-points, bands at 91 k-points): 18 s on 16 vCPUs (AMD EPYC).", "r²SCAN single point with band energies (12 atoms, 200 k-points, bands at 12 k-points): 26 s on 4 vCPUs (AMD EPYC).", "r²SCAN+SOC single point with band energies (12 atoms, 162 k-points, with a search for the band edges over many further k-points): 22 s on 16 vCPUs (Intel Xeon).", "r²SCAN single point with band energies (12 atoms, 200 k-points, bands at 1 k-point): 12 s on 4 vCPUs (Intel Xeon).", "Together these used 92 vCPU-minutes."]}}